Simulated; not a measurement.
{"formula": "Zr2Ru5GeSi2", "space_group": "P4/mbm", "property": "Mössbauer parameters", "of": {"nucleus": "99Ru"}, "method": {"name": "r²SCAN", "program": "dft", "known_error": "In our tests its isomer shifts missed 11 measured ones by 0.06 mm/s on average, of a range of 1.9."}, "notes": ["The parameters are for atoms at rest. Velocities are for the γ ray of 89.4 keV. The coupling is eQVzz, for the excited level's tabulated quadrupole moment Q of +231 mb (Stone, IAEA, INDC(NDS)-0833, 2021). A site's number counts its element's sites in the structure's order.", "The isomer shift is against Ru metal, from the density at the nucleus by a straight line that is fitted to the measured shifts of 11 sites. Four of those are complex ions, which we calculated in salts of our own choice. We haven't compared this nucleus's calculated couplings with measured ones.", "Where the asymmetry is near 1, the signs and Vzz's axis say little."], "values": {"sites": {"Ru1": {"isomer_shift_mm_per_s": -0.23, "quadrupole_coupling_mm_per_s": 0.78, "Vzz_1e21_V_per_m2": 10.1, "asymmetry": 0.3, "Vzz_axis": "along c"}, "Ru2": {"isomer_shift_mm_per_s": -0.44, "quadrupole_coupling_mm_per_s": -0.51, "Vzz_1e21_V_per_m2": -6.62, "asymmetry": 0.84, "Vzz_axis": "at right angles to c"}}, "mean_isomer_shift_mm_per_s": -0.4}, "structure": {"cell": {"a": 9.72, "c": 3.162}, "sites": [["Zr", "4g", 0.1727, 0.6727, 0], ["Ru", "2c", 0, 0.5, 0.5], ["Ru", "8j", 0.067, 0.2046, 0.5], ["Ge", "2a", 0, 0, 0], ["Si", "4g", 0.3719, 0.8719, 0]], "relaxed_in": "r²SCAN", "starting_structure": "a calculated one from the Alexandria database"}, "ground_state": {"method": "r²SCAN", "program": "dft", "energy_above_hull_meV_per_atom": 11, "magnetic_order": "none"}, "notes_on_the_results": {"notes": ["By Löwdin's projections, Ru1's d orbitals hold 7.52 electrons, and dxy + dx²−y² − (dxz + dyz)/2 − dz² is +0.10, with z along the axis of Vzz; Ru2's d orbitals hold 7.50 electrons, and dxy + dx²−y² − (dxz + dyz)/2 − dz² is −0.15, with z along the axis of Vzz. These counts move charge from anions to cations, so they compare only between sites with like neighbours, and to about 0.03 electron. A positive imbalance makes Vzz more positive, but uneven p orbitals, which aren't counted, often outweigh it."]}, "run_times": {"this_property": ["r²SCAN single point with electric field gradients, 2 runs (20 atoms): 8 s (288 k-points) and 28 s (640 k-points) on 16 vCPUs.", "r²SCAN single point (20 atoms, 288 k-points): 29 s on 16 vCPUs (Intel Xeon).", "Together these used 17 vCPU-minutes."]}}